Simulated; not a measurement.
{"formula": "K3B6O10Cl", "space_group": "R3m", "property": "Bader charges", "method": {"name": "r²SCAN, with Bader's analysis of the density", "program": "our DFT code", "known_error": "In our tests on over 100 crystals, our DFT code's and VASP's mean charges of an element differed by 0.01 e in the median, and by about 0.3 e at most, in perchlorates, where our DFT code's match a calculation with all the electrons."}, "notes": ["A Bader charge is not an oxidation state: in a salt it's usually smaller, and in an alloy it also counts how the atoms share the space.", "Our own script averages the atoms' charges, and gives any maximum of the density on a bond between two like atoms of a non-metal or metalloid to those atoms.", "The remaining notes are on the crystal's structure and ground state.", "The gap in r²SCAN is typically 20 to 30% too narrow, by our tests."], "values": {"mean_charges_e": {"K": 0.87, "B": 2.44, "O": -1.64, "Cl": -0.85}, "mean_basin_volumes_Å3": {"K": 19.8, "B": 1.4, "O": 15.1, "Cl": 40.4}}, "structure": {"cell": {"a": 10.073, "c": 8.86}, "sites": [["K", "9b", 0.1538, 0.8462, 0], ["B", "9b", 0.1506, 0.8494, 0.5538], ["B", "9b", 0.246, 0.754, 0.3354], ["O", "3a", 0, 0, 0.6601], ["O", "9b", 0.2228, 0.7772, 0.4925], ["O", "18c", 0.0994, 0.4319, 0.257], ["Cl", "3a", 0, 0, 0.2098]], "relaxed_in": "r²SCAN", "starting_structure": "a measured one from the Crystallography Open Database"}, "ground_state": {"method": "r²SCAN", "program": "our DFT code", "energy_above_hull_meV_per_atom": 0, "magnetic_order": "none"}, "run_times": {"this_property": ["Our DFT code, r²SCAN single point with Bader charges (20 atoms, 160 k-points): 42 s on 4 vCPUs (AMD EPYC)."]}}